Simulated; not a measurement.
{"formula": "Nb2RuPdSn2", "space_group": "I-42d", "property": "relaxed structure and formation energy", "method": {"name": "r²SCAN", "program": "dft", "known_error": "On alloys and other crystals with few anions or none in our tests, it missed measured formation enthalpies by 0.05 eV per atom and volumes by 1.5% on average. Its competing phases and elements may have used one too. Put on one zero, their energies agreed within 0.13 meV per atom in nine of ten, but about one magnetic run in fifty ended in another state."}, "notes": ["A learned potential took the relaxation's first steps, and DFT finished it. No distortion of lower symmetry was looked for, except any that an order of spins or orbitals brings, so the crystal may be unstable against one.", "The values with spin–orbit coupling rest on a further run, with no atom moved. All the others leave it out.", "The hull is built from a list of measured and predicted phases of these elements, in the same method. Most of those were relaxed by a learned potential and then loosely by DFT, which in a few left the potential's cell as it was.", "In our tests the cohesive energies of 22 transition metals missed by 0.4 eV per atom on average, and a compound carries its elements' errors in proportion.", "Our list of phases has no other structure of this formula, so none was compared.", "In an intermetallic compound, boride, carbide or silicide of a transition metal, the gap in r²SCAN can be too wide as well as too narrow."], "structure": {"cell": {"a": 6.203, "c": 12.373}, "sites": [["Nb", "8d", 0.2377, 0.25, 0.125], ["Ru", "4a", 0, 0, 0], ["Pd", "4b", 0, 0, 0.5], ["Sn", "8d", 0.7477, 0.25, 0.125]], "relaxed_in": "r²SCAN", "before_relaxation": {"source": "a calculated one from the Open Quantum Materials Database", "space_group": "I-42d", "cell": {"a": 6.233, "c": 12.426}, "sites": [["Nb", "8d", 0.2388, 0.25, 0.125], ["Ru", "4a", 0, 0, 0], ["Pd", "4b", 0, 0, 0.5], ["Sn", "8d", 0.7486, 0.25, 0.125]]}}, "values": {"formation_energy_eV_per_atom": -0.374, "energy_above_hull_meV_per_atom": 2, "cohesive_energy_eV_per_atom": 5.34, "band_gap_eV": 0.78, "gap_is_direct": false, "least_direct_gap_eV": 0.81, "density_g_per_cm3": 8.8, "volume_Å3_per_atom": 19.83, "magnetic_order": "none", "formation_energy_with_spin_orbit_eV_per_atom": -0.374, "band_gap_with_spin_orbit_eV": 0.74, "least_direct_gap_with_spin_orbit_eV": 0.81, "dimensions_of_bonding": 3, "is_polar": false, "nearest_neighbours_Å": {"Nb–Ru": 2.64, "Pd–Sn": 2.68}, "neighbours": {"Nb": "2 Ru at 2.64 Å, 2 Pd at 2.73 Å and 6 Sn at 3.04 to 3.16 Å", "Ru": "4 Nb at 2.64 Å and 4 Sn at 2.69 Å", "Pd": "4 Sn at 2.68 Å and 4 Nb at 2.73 Å", "Sn": "2 Pd at 2.68 Å, 2 Ru at 2.69 Å and 6 Nb at 3.04 to 3.16 Å"}, "lowest_mixture_of_other_formulas": [{"formula": "Nb2Ru3Sn2", "space_group": "R3m", "share_of_atoms": 0.359, "formation_energy_eV_per_atom": -0.383, "structure_is_from": "OQMD"}, {"formula": "PdSn", "space_group": "Pnma", "share_of_atoms": 0.333, "formation_energy_eV_per_atom": -0.503, "structure_is_from": "the Materials Project"}, {"formula": "Nb3Sn", "space_group": "Pm-3n", "share_of_atoms": 0.256, "formation_energy_eV_per_atom": -0.226, "structure_is_from": "the Materials Project"}, {"formula": "Nb3Ru", "space_group": "P4/mmm", "share_of_atoms": 0.051, "formation_energy_eV_per_atom": -0.247, "structure_is_from": "OQMD"}], "energy_above_that_mixture_meV_per_atom": 2}, "notes_on_the_results": {"notes": ["The formation energy is relative to bcc Nb, hcp Ru, fcc Pd (ferromagnetic in r²SCAN, unlike the real metal; the moments lower it by about 10 meV per atom) and grey Sn.", "No moments survive from a start with parallel spins.", "The band gap is indirect, from the zone-boundary point k = (0.5, 0.5, 0) to the zone-boundary point k = (0, 0, 1). The least direct gap lies at Γ. Here k is in the reciprocal axes of the conventional cell."]}, "run_times": {"relaxation_and_ground_state": ["The learned potential PET-MAD, first guess at the structure, which DFT may not use (12 atoms): 8 s on 4 vCPUs (Intel Xeon).", "r²SCAN single point, 4 runs (12 atoms): from 14 s (75 k-points) to 26 s (6×6×6 k-mesh) on 4 vCPUs (AMD EPYC), summing to 75 s.", "r²SCAN relaxation (12 atoms, 75 k-points, 5 steps): 26 s on 4 vCPUs (AMD EPYC).", "r²SCAN single point with band energies, 2 runs (12 atoms, 5×5×5 k-mesh): 19 s (bands at 11 k-points) and 37 s (bands at 61 k-points) on 4 vCPUs (AMD EPYC).", "r²SCAN+SOC single point with band energies (12 atoms, 75 k-points, bands at 8 k-points): 20 s on 16 vCPUs (AMD EPYC).", "Together these used 16 vCPU-minutes."]}}